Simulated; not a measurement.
{"formula": "HoCoO3", "space_group": "Pnma", "property": "refractive index and optical absorption", "method": {"name": "r²SCAN+U by independent particles, moved to HSE06's gap, without excitons, local fields, phonons or spin–orbit coupling", "program": "our DFT code", "known_error": "In our test on pyrite, in which so large a shift was set by d levels, this method put the edge of absorption over 1 eV too high."}, "notes": ["The 4f electrons of Ho are held in the core, so every transition from or to them is missing, and the real crystal can absorb light below these onsets.", "The onsets share the error of HSE06's gap. In our tests on eight compounds of Cr, Fe, Co or Ni without moments, HSE06's gap was always wider than the measured one, by 0.5 to 2.3 eV, about as much as it lay above plain r²SCAN's.", "Coordinates of k are in the reciprocal axes of the conventional cell.", "The remaining notes are on the crystal's structure and ground state.", "Ho is calculated as trivalent, with its 4f electrons held in the core, so their moment and levels are left out. Its PAW file is pslibrary's, regenerated with an added f projector that was set by agreement with VASP.", "In a compound of low-spin Fe, Co or Ni without moments, the gap in r²SCAN+U can be too wide as well as too narrow."], "caution": "Some of these results are doubtful; see the notes after them.", "values": {"refractive_index_at_long_wavelengths": 2.34, "electronic_permittivity": 5.46, "refractive_index_at_589_nm": 2.46, "refractive_index_at_589_nm_by_polarisation": {"along a": 2.5, "along b": 2.44, "along c": 2.44}, "birefringence_at_long_wavelengths": 0.048, "birefringence_at_589_nm": 0.06, "abbe_number": 13, "onset_of_direct_absorption_at_1_per_μm_eV": 3.3, "onset_above_band_gap_eV": 0.12, "onset_of_direct_absorption_at_10_per_μm_eV": 3.5, "direct_absorption_at_589_nm_per_μm": 0, "efficiency_of_an_ideal_solar_cell_0.5_μm_thick_by_direct_absorption_percent": 2.3}, "structure": {"cell": {"a": 5.403, "b": 7.334, "c": 5.105}, "sites": [["Ho", "4c", 0.0714, 0.25, 0.4805], ["Co", "4a", 0, 0, 0], ["O", "4c", 0.4725, 0.25, 0.6], ["O", "8d", 0.1991, 0.5503, 0.6935]], "relaxed_in": "r²SCAN+U (U = 2.3 eV on Co)", "starting_structure": "a measured one from the Crystallography Open Database"}, "ground_state": {"method": "r²SCAN+U", "program": "our DFT code", "energy_above_hull_meV_per_atom": 0, "magnetic_order_without_4f_moments": "none"}, "notes_on_the_results": {"notes": ["The shift to HSE06's gap, of 1.24 eV, is probably set by d or f levels. It would then be false for the other transitions, and this spectrum far from the real one.", "Every transition is moved up by 1.24 eV, which makes the least direct gap 3.21 eV, as in HSE06. The band gap in HSE06 is 3.18 eV, and without phonons nothing is absorbed between the two.", "The transition across r²SCAN+U's least direct gap, at a point near k = (0, 0.19, 0), is weak: its Kane energy 2|p|²/m is 0.03 eV, as a mean over polarisations (0.00 along a, 0.00 along b and 0.10 along c). That is summed over the 2 transitions within about 0.03 eV of the lowest. The first transition at that point whose mean Kane energy is 1 eV or more lies 0.54 eV higher.", "The polarisations' onsets lie close together: their spread, from where one reaches 1 per μm to where all do, is 0.07 eV.", "Up to 10 eV, the mean ε₂, smoothed by 0.1 eV, has peaks of 5.7 at 4.3 eV and 4.3 at 7.3 eV.", "Sunlight (AM1.5G) offers 1.1 mA/cm² above the band gap of 3.18 eV, of which a film 500 nm thick on a mirror, with no reflection at its front, absorbs 0.9. With only the radiative loss of a perfect absorber with that gap, a film's efficiency would be 2.3%.", "If this gap lies between the filled and the empty d levels of Co, HSE06 may overstate it, since in pyrite it sets such levels over 1 eV farther apart than GW does (Zhang and Jiang, 2021, Front. Chem. 9, 747972). The onsets would then be too high, and the index too low.", "The remaining notes are on the crystal's structure and ground state.", "Learned potentials relaxed some other structures of this formula and put them higher, and DFT didn't calculate them, so one may still be lower."]}, "run_times": {"this_property": ["Our DFT code, HSE06 single point with band energies (20 atoms, 54 k-points, bands at 10 k-points): 3.5 min on 16 vCPUs (AMD EPYC).", "Our DFT code, r²SCAN+U single point with independent-particle optics, 2 runs (20 atoms, 200 k-points): 33 s (1 k-point for the optics, 67 empty bands) and 9.0 min (90 empty bands, k·p interpolation between the k-points) on 4 vCPUs (AMD EPYC).", "Together these used 93 vCPU-minutes."]}}